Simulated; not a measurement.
{"film": "RhSi", "face": "MnP-type RhSi(011)", "precursor": "[RhCl(PF3)2]2", "co_reactants": ["SiH4", "H2"], "about": "A calculated cycle of thermal atomic layer deposition (ALD), in growth on one face of the film itself, so it says nothing of nucleation on another material. Its values are calculated, and use a measurement only where they say so. The precursor and the process may never have been tried, and volatility wasn't calculated. * marks an adsorbed species, (g) a gas and (s) a solid. Formulas show which atoms are joined, and no multiple bonds.", "caveat": "In rev-vdW-DF2's tests of this slab with Cl, CO and an adatom, a finer k-mesh than the energies' moved an energy of adsorption by up to 0.02 eV (1.2%), and more held layers by 0.05 eV (3.8%), where the percentages are of those energies' mean size. The film is taken to be this form of the crystal, though it may grow in another, or be amorphous.", "series": ["Thermal ALD on MnP-type RhSi(011) with SiH4 and then H2, in which the metal's precursor changes", "Thermal ALD on MnP-type RhSi(011) from [RhCl(PF3)2]2, in which the co-reactant changes", "Thermal ALD from [RhCl(PF3)2]2 and SiH4 and then H2, in which the film or its face changes"], "conditions": "[RhCl(PF3)2]2 at 10 Pa for 2 s, then SiH4 at 100 Pa for 10 s, then H2 at 100 Pa for 10 s, each followed by 5 s in vacuum. Single RhCl(PF3)2 units are in equilibrium with larger molecules, which are taken to land as such units with no barrier.", "method": {"slab": "The slab was cut from the crystal at rev-vdW-DF2's lattice (a = 5.570, b = 3.107, c = 6.393 Å), and is 7.0 Å thick, with its lowest 50% of atoms held and Si outermost. In rev-vdW-DF2 it had the lowest surface energy of 38 endings of 9 low-index faces that aren't polar, each in its smallest cell, at chemical potentials midway between those of the film's equilibria with its two neighbouring solids.", "dft": "Plane-wave PAW DFT in our DFT code. Each adsorbed fragment and each step was calculated alone on a slab about 11 to 14 Å wide. Learned potentials proposed poses and paths, and rev-vdW-DF2 gave the structures and the adsorbates' harmonic vibrations. r²SCAN+rVV10, optB88-vdW and RPBE are single points on those. optB88-vdW is close kin to rev-vdW-DF2, so their agreement shows little. RPBE has no dispersion, and can leave a molecule unbound on those structures, which acts as a false barrier to its landing, so its kinetics means little for bulky precursors.", "network": "The steps were listed by rule: the loss of each ligand, the scissions of small fragments, chosen transfers of H and of ligands, and the ways to volatile products. A step outside that list may be faster. A metal complex or silane that any of our cycles doses is taken only in the pose in which it lands, even where a step makes it on the face. Some have a form that is lower by 0.2 to about 2 eV, so such a step can be far too slow.", "rates": "Harmonic transition-state theory, on the adsorbates' own modes less a saddle's lowest, with those under 50 cm⁻¹ raised to that, and ideal gases with their full entropy. There's no tunnelling, and equivalent paths count once. Diffusion and a molecule's landing in its adsorbed state are assumed to have no barrier. An atom joins or leaves a solid, with no barrier, as a bare adatom. On a flat face a lone one usually lies well above the solid, so the last ligand may leave more easily at a real step or island. A metal atom can also do so with one of the face's O, as at a kink, and in a further run with one halogen. Either can give etching, which may or may not be real. Where DFT's layers of a compound film's own elements, or of Al or Zn, gather into islands, atoms also pass straight between those and the solids, which can speed etching as well as growth, though a step's values are a lone adatom's. Other atoms first have to leave theirs.", "simulation": "Our own mean-field rate equations, with 15 sites a nm² and nothing fitted to measurements, ran from the clean face for up to 100 cycles. Residues can go on building up for thousands, so even a growth that isn't marked as still changing may later fall, or stop. By-products never return, one with a metal, Si or B but no C or H leaves no faster than its vapour pressure in that functional allows (where it isn't also a reactant, and the calculated solids and 100 Pa of O2 can make it up; RPBE's is often many powers of ten above the others', and can give false etching), and the face keeps its structure. In a cycle, residues stay on top and block the face, and a solid that their chemical potentials favour is only noted. The precursor was also run by itself, on the steps that all its cycles on this face share, and once more with its metal's carbides, nitrides, oxides and phosphides free to grow and one atomic layer of the film within reach. Any carbon of its own can also become graphite, with no barrier, in a third such run, and in no other. In those three its own O, and its N except on a nitride, are crowded as its other fragments are. No other solid has a surface of its own, so the model can miss the growth of an oxide that ends a real window. The cycles ended sooner only where they repeated exactly, or were very slow to integrate. Any others are marked as still changing if their deposit varied by over 5% plus 0.005 atoms a nm² in the last 30, unless they swing. A swing's mean can depend on the time steps. The metal and each calculated compound of the film's two elements can grow, with no barrier to nucleation or to mixing, though a bare metal atom reaches a compound only through its pure solid, and one atomic layer of the earlier film can react in each cycle, or in the whole of a reactant's run by itself. Many windows rest on that depth. Si or B that nothing takes up stays adsorbed, so its dose limits itself by assumption. Bare foreign adatoms that are under 1e-20 a site name no solid, unless the face also holds islands of them, or bare carbon chains. A gas whose solids weren't calculated is assumed to have another halide's vapour pressure: RhCl3 takes RhI3's. In rev-vdW-DF2 at 300 °C, 37 pairs of one metal's like chlorides, bromides and iodides, of which at least one was under 100 Pa, differed by a mean 0.8 powers of ten (6% of the free energy of vaporisation), and Mo's and Rh's fluorides by up to 4.", "crowding": "A fragment's binding weakens as in DFT's layers of it, or of one with the same two or more atoms other than H, and steeply beyond the densest, which a small cell can make too sharp for a large ligand. Any other, and NH3, is raised by the layer's spreading pressure times its van der Waals footprint, and if it's volatile by at most its binding. Any attraction in DFT's layers is left out, unless single atoms gather into islands. A gas with a calculated vapour pressure counts as volatile above 1e-4 Pa, a sharp switch that can itself start or stop the growth. Only this cycle's own layers lend their curves, so another cycle on this face may crowd the same fragment differently. A molecule that may lie on top of the layer takes almost no room, so one that evaporates slowly can pile up past a layer. A metal complex's saddle is raised as its reactants are, and any other by the mean of its two sides. There are no hydrogen bonds between unlike species, so NH3 and H2O are hindered too much. In 5678 of our rev-vdW-DF2 calculations of a fragment or a saddle in a layer of another, made after this rule was chosen, the mean rise was 0.52 eV, and 0.80 eV by this rule, whose mean error was 0.50 eV (77% of the rises' mean size). 40% of those layers were of O, CO, Cl or F, and 75% on pure metals. A full layer can jam, since a step's products need their whole size in it, which can give a false lack of growth. Growth can be very sensitive to those sizes: making one residue 7% smaller cut one cycle's a hundredfold, and giving fragments that differ only in H their own sizes, in place of one, moved some onsets by over 200 K, in several functionals alike. The model also assumes that H crowds only H, that bare metal atoms crowd only each other, that a co-reactant's own O, N, halogen, Si, B, Al or Zn species crowd only each other (but for O beside a halide or oxide precursor), and that all the rest crowd each other. In DFT's layers those groups do crowd each other. The assumption stands in for a real layer's defects and for reactions on top of it, so the groups' amounts can add up to more than a real face holds. One further run has a single group."}, "checks_against_measurements": ["This model missed our pass mark against published processes (70% of each outcome right, and temperatures within 50 K, better than guessing their median and 75% in order). So did an earlier version, whose cases guided its changes. It ran at its own doses, on flat faces, and is fitted to no case, but wasn't built blind to any. Growth counted, self-limited or not, at any temperature that the paper tried, unless one foreign solid stayed favoured. The figures are rev-vdW-DF2's. Its new cases are too few for a pass. Of 6 processes that grew the metal, it grew it in 3, but all of those are just old cases with one more dose. In 6 that grew an oxide or a nitride, it grew no metal, but nothing else either. For 7 precursors, its temperatures of decomposition were a mean 219 K from the published ones (42% of the absolute temperature; +162 K with its sign), or 120 K (23%; +40 K) if their carbon can become graphite, against 85 K for guessing their median. Many of the published ones are only upper bounds, and one is disputed. On the old cases, which are no test of the changes, it grew the metal in 19 of the 24 that did (RPBE in 4, and rev-vdW-DF2 in 2 if every adsorbate crowds every other), and wrongly in 3 of the 11 that didn't. It was off by 78 K (16%; +58 K) in 18 lowest reported temperatures of growth, against 47 K for guessing, and by 267 K (50%; +255 K) in 8 of decomposition, or 126 K (24%; +37 K) with graphite, against 86 K. Temperatures outside 50 to 650 °C count as those ends, and without graphite 9 of the 15 precursors didn't decompose below 650 °C. Most of the processes that grew the metal burn the ligands of Ru, Rh or Ir, and none confirms the model's growth from a chloride, or of a silicide or an aluminide.", "Against the tabulated enthalpies of 26 whole reactions of 12 precursors (halides, carbonyls and RuO₄), for each molecule of precursor, the mean absolute error was 1.57 eV (47% of the mean size) in rev-vdW-DF2, 1.59 (47%) in r²SCAN+rVV10, 1.94 (57%) in optB88-vdW and 1.76 (52%) in RPBE. Every one was too far uphill in every method, so the methods' spread doesn't show this error. VASP repeated three of them in all but RPBE, and was a further 0.05 to 0.36 eV uphill (2% to 13% of the error). In rev-vdW-DF2, 93 differences between them of over 0.3 eV (5.1 on average) were 15% off, and 95% had the right sign. So rev-vdW-DF2 missed our pass mark (0.5 eV and 15%). For 3 that burn two precursors' ligands, the mean absolute error was 5.53 eV (8.9% of the mean size) in rev-vdW-DF2, 4.46 (7.1%) in r²SCAN+rVV10, 5.67 (9.1%) in optB88-vdW and 4.88 (7.8%) in RPBE. So rev-vdW-DF2 missed our pass mark (the same).", "Against 15 barriers of small molecules on Ru, Rh, Ir and NiAl, derived from measurements (three are those of functionals that match molecular beams, one of them RPBE), the mean absolute error was 0.41 eV (46% of the mean size) in rev-vdW-DF2, 0.50 (55%) in r²SCAN+rVV10, 0.35 (39%) in optB88-vdW and 0.16 (18%) in RPBE. On average rev-vdW-DF2 put the 7 from the gas 0.56 eV (77%) too low, the 5 splittings on the surface 0.29 eV (31%) too low and the 3 recombinations 0.28 eV (22%) too high. In rev-vdW-DF2, 29 differences between them of over 0.2 eV (0.87 on average) were 58% off, and 86% had the right sign. So rev-vdW-DF2 missed our pass mark (0.2 eV and 25%, with differences under 50% off and 85% right in sign). RPBE met it. Trends between faces are barely tested. No measured case had a halogen, a precursor or a large ligand, or was on Mo or a silicide.", "Against 9 binding energies of H, O and small molecules on Ru, Rh and Ir, derived from measurements, the mean absolute error was 0.33 eV (29% of the mean size) in rev-vdW-DF2, 0.49 (43%) in r²SCAN+rVV10, 0.33 (29%) in optB88-vdW and 0.29 (25%) in RPBE. In rev-vdW-DF2, all of them were too strong. RPBE's error is mostly that of NH₃ and two alkanes, which it binds too weakly or not at all. In rev-vdW-DF2, 7 differences between them of over 0.2 eV (0.61 on average) were 25% off, and 100% had the right sign. So rev-vdW-DF2 missed our pass mark (0.2 eV and 25%, with differences under 50% off and 85% right in sign). Trends between faces are barely tested. No measured case had a halogen, a precursor or a large ligand, or was on Mo or a compound."], "this_network": {"fragments": 48, "steps": {"with a saddle": 55, "with no saddle on their lowest proposed path": 3, "with an estimated top": 4, "dropped, since a fragment of theirs falls apart by itself": 2}, "layers": 11}, "how_steps_are_given": "Each functional's list is the reaction energy and the barrier (electronic, in eV), and log10 of the rate constant per second at 200, 300 and 400 °C. All are for the bare face, and count from reactants that lie apart, so crowding changes them. A rate is the constant times each reactant's coverage, and a landing's is for one site at its dose's pressure. The bonds and the prefactor are rev-vdW-DF2's, and the prefactor goes with the electronic barrier at 300 °C. The lists of fastest steps rank only scissions, chosen transfers and desorption, and not additions or most other reverse steps, which may be faster.", "cycle": {"simulation": "rev-vdW-DF2's at 250 °C", "outcome": "self-limited growth", "its last cycle's balance for each Rh atom, to two figures, without traces but with side reactions, which an endless supply of gas can make huge": "0.4 [RhCl(PF3)2]2(g) + 0.19 RhCl(PF3)2(g) + 1.9 SiH4(g) → 0.33 Rh3Si4(s) + 2 PF3(g) + 0.5 SiCl2(g) + 3.7 H2(g)", "route": "One closed route along that cycle's net flows, for one unit of Rh3Si4. Others run beside it, so its net reaction needn't be the balance. On balance this route takes up no H2.", "net": {"reaction": "3/2 [RhCl(PF3)2]2(g) + 11/2 SiH4(g) → Rh3Si4(s) + 6 PF3(g) + 3/2 SiCl2(g) + 11 H2(g)", "electronic energy, and free energy at 200, 300 and 400 °C with each gas at 1 bar, in eV": {"rev-vdW-DF2": [-2.79, -10.92, -12.44, -13.96], "r²SCAN+rVV10": [-0.88, -9.02, -10.54, -12.06], "optB88-vdW": [-2.01, -10.15, -11.66, -13.19], "RPBE": [-2.23, -10.36, -11.88, -13.4]}, "agreement": "The functionals agree on the sign at 300 °C, where they differ by up to 1.90 eV, or 16% of its mean size.", "by_other_methods": {"about": "Enthalpy at 298 K, partly from measurement. The gases and the solid's free atoms are in each method, in Gaussians, with rev-vdW-DF2's vibrations. The atoms condense by their elements' measured enthalpies of sublimation (CRC Handbook, 2000), and a compound forms from its elements in rev-vdW-DF2. It has no spin–orbit coupling, whose lowering of a heavy atom would put deposition further downhill. No rate or simulation uses it. Against the tabulated enthalpies of 12 reductions of gaseous halides and oxides by H₂, the mean absolute error was 0.46 eV (20% of the mean size) in ωB97M-V, 0.55 (23%) in ωB97M(2) and 0.35 (15%) in CCSD(T). So ωB97M-V missed our pass mark (0.5 eV and 15%). On the 26 reactions by which the slabs' methods were checked, the mean absolute error was 0.72 eV (21% of the mean size) in ωB97M-V, 0.85 (25%) in ωB97M(2) and 0.32 (9.4%) in CCSD(T). On the 3 that burn ligands, the mean absolute error was 1.68 eV (2.7% of the mean size) in ωB97M-V, 1.68 (2.7%) in ωB97M(2) and 0.32 (2.1%) in CCSD(T) (on the 1 that gave a value). No scored case had Rh or Ir.", "enthalpy_at_25_°C_eV": {"ωB97M-V": -3.77, "ωB97M(2)": -2.12}}}, "doses": [{"dose": "[RhCl(PF3)2]2", "sum": "3/2 [RhCl(PF3)2]2(g) + 3/2 Si* → 3 Rh(PF3)* + 3 PF3(g) + 3/2 SiCl2(g)", "steps": [{"step": "[RhCl(PF3)2]2(g) → 2 RhCl(PF3)2*", "times": "3/2", "rev-vdW-DF2": [-5.3, 0.0, 3.5, 3.5, 3.4], "r²SCAN+rVV10": [-5.71, 0.0, 3.5, 3.5, 3.4], "optB88-vdW": [-5.37, 0.0, 3.5, 3.5, 3.4], "RPBE": [-3.32, 0.0, 3.5, 2.3, 0.3]}, {"step": "RhCl(PF3)2* → Rh(PF3)2* + Cl*, with no saddle by assumption", "times": "3", "note": "Many starts of RhCl(PF3)2* fell apart as they relaxed on the learned potential PET-MAD, so the simulation lets it split and rejoin with no saddle, beside any path that has one. DFT didn't test that.", "reaction_energy_eV": {"rev-vdW-DF2": -0.58, "r²SCAN+rVV10": -0.59, "optB88-vdW": -0.57, "RPBE": -0.41}}, {"step": "Rh(PF3)2* → Rh(PF3)* + PF3*", "times": "3", "rev-vdW-DF2": [0.59, 1.4, -1.9, 0.7, 2.5], "r²SCAN+rVV10": [0.71, 1.55, -3.5, -0.7, 1.3], "optB88-vdW": [0.56, 1.37, -1.6, 0.9, 2.7], "RPBE": [0.5, 1.44, -2.4, 0.3, 2.1], "bonds_at_the_saddle": "Rh–P 3.66 Å", "log10_prefactor": 13.0}, {"step": "PF3* → PF3(g)", "times": "3", "rev-vdW-DF2": [1.17, 1.17, 4.9, 6.8, 8.2], "r²SCAN+rVV10": [1.45, 1.45, 1.9, 4.4, 6.1], "optB88-vdW": [1.17, 1.17, 4.9, 6.8, 8.2], "RPBE": [0.59, 0.59, 11.2, 12.0, 12.6], "log10_prefactor": 17.2}, {"step": "Cl* + Si* → SiCl*", "times": "3/2", "rev-vdW-DF2": [0.34, 0.72, 4.7, 6.1, 7.0], "r²SCAN+rVV10": [0.35, 0.8, 3.8, 5.3, 6.4], "optB88-vdW": [0.38, 0.78, 4.1, 5.5, 6.6], "RPBE": [0.28, 0.77, 4.2, 5.7, 6.7], "bonds_at_the_saddle": "Si–Cl 2.31 Å", "log10_prefactor": 12.4}, {"step": "SiCl* + Cl* → SiCl2*", "times": "3/2", "rev-vdW-DF2": [0.04, 0.33, 9.0, 9.6, 10.0], "r²SCAN+rVV10": [0.01, 0.33, 9.0, 9.6, 10.0], "optB88-vdW": [0.05, 0.35, 8.8, 9.4, 9.9], "RPBE": [0.3, 0.52, 6.9, 7.9, 8.6], "bonds_at_the_saddle": "Si–Cl 3.46 Å", "log10_prefactor": 12.5}, {"step": "SiCl2* → SiCl2(g)", "times": "3/2", "rev-vdW-DF2": [2.71, 2.71, -10.9, -6.1, -2.8], "r²SCAN+rVV10": [3.11, 3.11, -15.2, -9.6, -5.7], "optB88-vdW": [2.66, 2.66, -10.4, -5.7, -2.4], "RPBE": [1.89, 1.89, -2.3, 1.0, 3.3], "log10_prefactor": 17.7}]}, {"dose": "SiH4", "sum": "3 Rh(PF3)* + 11/2 SiH4(g) → Rh3Si4(s) + 3 PF3(g) + 11 H2(g) + 3/2 Si*", "steps": [{"step": "Rh(PF3)* → Rh* + PF3*", "times": "3", "rev-vdW-DF2": [0.69, 1.48, -3.2, -0.5, 1.4], "r²SCAN+rVV10": [0.76, 1.59, -4.4, -1.4, 0.6], "optB88-vdW": [0.68, 1.47, -3.1, -0.4, 1.5], "RPBE": [0.75, 1.65, -5.0, -2.0, 0.2], "bonds_at_the_saddle": "Rh–P 3.70 Å", "log10_prefactor": 12.5}, {"step": "PF3* → PF3(g)", "times": "3", "values": "as above"}, {"step": "SiH4(g) → SiH4*", "times": "11/2", "rev-vdW-DF2": [-0.42, 0.0, 5.2, 5.1, 5.1], "r²SCAN+rVV10": [-0.51, 0.0, 5.2, 5.1, 5.1], "optB88-vdW": [-0.37, 0.0, 5.2, 5.1, 5.1], "RPBE": [0.14, 0.14, 1.1, 1.6, 1.9]}, {"step": "SiH4* → SiH3* + H*", "times": "11/2", "rev-vdW-DF2": [-1.01, 0.09, 12.1, 12.3, 12.4], "r²SCAN+rVV10": [-1.13, 0.12, 11.8, 12.0, 12.2], "optB88-vdW": [-0.97, 0.05, 12.5, 12.6, 12.7], "RPBE": [-0.95, 0.05, 12.5, 12.6, 12.7], "bonds_at_the_saddle": "Si–H 1.60 Å", "log10_prefactor": 13.1}, {"step": "SiH3* → SiH2* + H*", "times": "11/2", "rev-vdW-DF2": [-0.09, 0.2, 11.1, 11.4, 11.6], "r²SCAN+rVV10": [-0.11, 0.19, 11.1, 11.4, 11.7], "optB88-vdW": [-0.14, 0.19, 11.1, 11.4, 11.7], "RPBE": [-0.1, 0.2, 11.0, 11.4, 11.6], "bonds_at_the_saddle": "Si–H 1.99 Å", "log10_prefactor": 13.1}, {"step": "SiH2* → SiH* + H*", "times": "11/2", "rev-vdW-DF2": [0.03, 0.46, 8.1, 8.9, 9.5], "r²SCAN+rVV10": [0.0, 0.49, 7.8, 8.7, 9.3], "optB88-vdW": [0.04, 0.52, 7.4, 8.3, 9.0], "RPBE": [-0.13, 0.36, 9.2, 9.8, 10.2], "bonds_at_the_saddle": "Si–H 1.71 Å", "log10_prefactor": 12.9}, {"step": "SiH* → Si* + H*", "times": "11/2", "rev-vdW-DF2": [-0.23, 0.35, 9.7, 10.3, 10.7], "r²SCAN+rVV10": [-0.21, 0.38, 9.4, 10.1, 10.5], "optB88-vdW": [-0.28, 0.38, 9.4, 10.1, 10.5], "RPBE": [-0.21, 0.4, 9.1, 9.8, 10.3], "bonds_at_the_saddle": "Si–H 1.58 Å", "log10_prefactor": 13.4}, {"step": "2 H* → H2*", "times": "11", "note": "Its top is the highest of several saddles.", "rev-vdW-DF2": [0.52, 0.73, 6.4, 7.7, 8.5], "r²SCAN+rVV10": [0.69, 0.84, 5.3, 6.7, 7.7], "optB88-vdW": [0.55, 0.88, 4.9, 6.4, 7.5], "RPBE": [0.46, 0.84, 5.3, 6.7, 7.7], "bonds_at_the_saddle": "H–H 1.30 Å", "log10_prefactor": 14.1}, {"step": "H2* → H2(g)", "times": "11", "rev-vdW-DF2": [0.05, 0.05, 11.7, 11.7, 11.6], "r²SCAN+rVV10": [0.05, 0.05, 11.7, 11.7, 11.6], "optB88-vdW": [0.07, 0.07, 11.6, 11.5, 11.5], "RPBE": [-0.01, 0.0, 12.4, 12.3, 12.1], "log10_prefactor": 12.2}, {"step": "Rh* → Rh(s)", "times": "3", "reaction_energy_eV": {"rev-vdW-DF2": -0.7, "r²SCAN+rVV10": -0.77, "optB88-vdW": -0.65, "RPBE": -0.54}}, {"step": "3/4 Rh(s) + Si* → 1/4 Rh3Si4(s)", "times": "4", "reaction_energy_eV": {"rev-vdW-DF2": -0.84, "r²SCAN+rVV10": -1.01, "optB88-vdW": -0.78, "RPBE": -0.84}}]}]}, "competing_reactions": {"fastest_steps_of_each_reactant_and_ligand": {"RhCl(PF3)2*": [{"step": "RhCl(PF3)2* → Rh(PF3)2* + Cl*, with no saddle by assumption", "values": "as above"}, {"step": "RhCl(PF3)2* + Si* → Rh(PF3)2* + SiCl*", "rev-vdW-DF2": [-0.24, 0.36, 9.0, 9.6, 10.1], "r²SCAN+rVV10": [-0.24, 0.47, 7.8, 8.7, 9.3], "optB88-vdW": [-0.19, 0.4, 8.5, 9.3, 9.8], "RPBE": [-0.13, 0.47, 7.7, 8.6, 9.2], "bonds_at_the_saddle": "Rh–Cl 2.55 Å, Cl–Si 2.71 Å", "log10_prefactor": 12.8}, {"step": "RhCl(PF3)2* → Rh(PF3)2* + Cl*", "rev-vdW-DF2": [-0.58, 0.53, 7.0, 8.0, 8.7], "r²SCAN+rVV10": [-0.59, 0.68, 5.5, 6.7, 7.6], "optB88-vdW": [-0.57, 0.52, 7.2, 8.1, 8.8], "RPBE": [-0.41, 0.62, 6.1, 7.2, 8.1], "bonds_at_the_saddle": "Rh–Cl 3.89 Å", "log10_prefactor": 12.7}, {"step": "RhCl(PF3)2* → RhCl(PF3)2(g)", "rev-vdW-DF2": [3.82, 3.82, -22.0, -15.1, -10.3], "r²SCAN+rVV10": [4.12, 4.12, -25.3, -17.8, -12.6], "optB88-vdW": [3.88, 3.88, -22.7, -15.7, -10.7], "RPBE": [2.48, 2.48, -7.8, -3.4, -0.3], "log10_prefactor": 18.5}], "SiH4*": [{"step": "SiH4* → SiH3* + H*", "values": "as above"}, {"step": "SiH4* → SiH4(g)", "rev-vdW-DF2": [0.42, 0.42, 11.1, 11.7, 12.1], "r²SCAN+rVV10": [0.51, 0.51, 10.1, 10.9, 11.5], "optB88-vdW": [0.37, 0.37, 11.6, 12.2, 12.5], "RPBE": [-0.14, 0.0, 13.0, 13.1, 13.1], "log10_prefactor": 15.4}, {"step": "SiH4* + Cl* → SiH3* + HCl*", "rev-vdW-DF2": [0.3, -1.7, 1.0, 2.9], "r²SCAN+rVV10": [0.33, 1.61, -2.8, 0.1, 2.1], "optB88-vdW": [0.4, 1.53, -1.9, 0.8, 2.8], "RPBE": [0.38, 1.44, -1.0, 1.6, 3.4], "bonds_at_the_saddle": "Si–H 1.95 Å, H–Cl 1.61 Å", "log10_prefactor": 14.3}], "H2*": [{"step": "H2* → H2(g)", "values": "as above"}, {"step": "H2* → 2 H*", "note": "Its top is the highest of several saddles.", "rev-vdW-DF2": [-0.52, 0.21, 8.6, 8.8, 9.0], "r²SCAN+rVV10": [-0.69, 0.15, 9.3, 9.4, 9.5], "optB88-vdW": [-0.55, 0.32, 7.4, 7.8, 8.1], "RPBE": [-0.46, 0.39, 6.7, 7.3, 7.7], "bonds_at_the_saddle": "H–H 1.30 Å", "log10_prefactor": 10.7}, {"step": "H2* + Cl* → HCl* + H*", "rev-vdW-DF2": [0.79, 1.01, -0.4, 1.3, 2.5], "r²SCAN+rVV10": [0.77, 1.01, -0.4, 1.3, 2.5], "optB88-vdW": [0.82, 1.09, -1.3, 0.6, 1.9], "RPBE": [0.87, 1.13, -1.7, 0.3, 1.6], "bonds_at_the_saddle": "H–H 1.14 Å, H–Cl 1.49 Å", "log10_prefactor": 10.2}], "PF3*": [{"step": "PF3* → PF2* + F*", "rev-vdW-DF2": [-0.85, 0.46, 7.5, 8.4, 8.9], "r²SCAN+rVV10": [-0.85, 0.55, 6.6, 7.6, 8.3], "optB88-vdW": [-0.88, 0.49, 7.3, 8.1, 8.8], "RPBE": [-0.83, 0.61, 5.9, 7.0, 7.8], "bonds_at_the_saddle": "P–F 1.81 Å", "log10_prefactor": 12.4}, {"step": "PF3* → PF3(g)", "values": "as above"}]}, "the_precursor_alone": {"about": "One dose and purge of the precursor on the clean face at 400 °C, in rev-vdW-DF2's simulation.", "gases_given_off_less_taken_up_per_nm2": {"PF3(g)": 32, "RhCl(PF3)2(g)": -11, "[RhCl(PF3)2]2(g)": -2.5, "SiCl4(g)": 1.3, "Cl2(g)": 0.12}, "left_on_each_nm2": {"Cl*": 9.0, "SiCl3*": 0.5, "Rh*": 0.093}, "one_of_its_routes": "RhCl(PF3)2(g) → Rh(s) + 2 PF3(g) + Cl*", "steps": [{"step": "RhCl(PF3)2(g) → RhCl(PF3)2*", "rev-vdW-DF2": [-3.82, 0.0, -0.9, 1.1, 2.5], "r²SCAN+rVV10": [-4.12, 0.0, -2.0, 0.2, 1.8], "optB88-vdW": [-3.88, 0.0, -1.2, 0.9, 2.3], "RPBE": [-2.48, 0.0, 2.7, 3.6, 3.6]}, {"step": "RhCl(PF3)2* → RhCl(PF3)* + PF3*", "rev-vdW-DF2": [0.13, 0.8, 3.8, 5.3, 6.3], "r²SCAN+rVV10": [0.24, 0.85, 3.2, 4.8, 5.9], "optB88-vdW": [0.16, 0.77, 4.1, 5.5, 6.5], "RPBE": [0.45, 0.87, 3.0, 4.6, 5.7], "bonds_at_the_saddle": "Rh–P 2.94 Å", "log10_prefactor": 12.3}, {"step": "RhCl(PF3)* → RhCl* + PF3*", "rev-vdW-DF2": [0.52, 1.49, -3.5, -0.7, 1.2], "r²SCAN+rVV10": [0.57, 1.54, -4.0, -1.2, 0.8], "optB88-vdW": [0.5, 1.41, -2.7, -0.1, 1.8], "RPBE": [0.51, 1.4, -2.5, 0.0, 1.9], "bonds_at_the_saddle": "Rh–P 3.75 Å", "log10_prefactor": 12.4}, {"step": "PF3* → PF3(g)", "times": "2", "values": "as above"}, {"step": "RhCl* → Rh* + Cl*", "rev-vdW-DF2": [0.05, 0.26, 9.7, 10.2, 10.5], "r²SCAN+rVV10": [0.08, 0.34, 8.9, 9.5, 10.0], "optB88-vdW": [0.02, 0.26, 9.7, 10.2, 10.5], "RPBE": [-0.12, 0.24, 10.0, 10.4, 10.7], "bonds_at_the_saddle": "Rh–Cl 2.38 Å", "log10_prefactor": 12.5}, {"step": "Rh* → Rh(s)", "values": "as above"}]}, "by_thermodynamics": {"about": "Each reactant's most favourable overall reaction by itself or with the film, whatever its rate, among the calculated solids and this network's gases, by rev-vdW-DF2's free energy at 300 °C.", "[RhCl(PF3)2]2": {"reaction": "7/2 RhSi(s) + [RhCl(PF3)2]2(g) → 7/3 Rh2P(s) + 5/6 RhP2(s) + 1/2 SiCl4(g) + 3 SiF4(g)", "electronic energy, and free energy at 200, 300 and 400 °C with each gas at 1 bar, in eV": {"rev-vdW-DF2": [-10.63, -12.31, -12.62, -12.92], "r²SCAN+rVV10": [-11.08, -12.76, -13.07, -13.37], "optB88-vdW": [-10.87, -12.54, -12.85, -13.16], "RPBE": [-10.0, -11.67, -11.99, -12.29]}, "agreement": "The functionals agree on the sign at 300 °C, where they differ by up to 1.08 eV, or 9% of its mean size."}, "SiH4": {"reaction": "3 RhSi(s) + SiH4(g) → Rh3Si4(s) + 2 H2(g)", "electronic energy, and free energy at 200, 300 and 400 °C with each gas at 1 bar, in eV": {"rev-vdW-DF2": [-0.26, -0.77, -0.87, -0.97], "r²SCAN+rVV10": [-0.26, -0.77, -0.87, -0.97], "optB88-vdW": [-0.15, -0.66, -0.75, -0.85], "RPBE": [-0.06, -0.58, -0.67, -0.77]}, "agreement": "The functionals agree on the sign at 300 °C, where they differ by up to 0.20 eV, or 25% of its mean size."}, "H2": "none"}, "decomposition_in_the_gas": {"method": "Single points in Gaussian bases in our DFT code, on PBE0-D3(BJ) structures, for the single steps that a search with the learned potential OrbMol-v2 found likeliest. Saddles have transition-state theory's rates, and bonds that break without one a ceiling, from rejoining at every collision. The rates are for 10 Pa of the vapour in 100 Pa of N2, and are forward ones alone, so less is lost where the products rejoin. Surfaces, chains and routes of several steps aren't counted, and can be far faster. Against 5 measured rates of silanes' and aluminium alkyls' eliminations at high pressure, the rates were off by a mean factor of 18.1 in ωB97M-V, 19.8 in PBE0-D3(BJ) and 86.0 in r²SCAN-D4. As free-energy barriers, in ωB97M-V, 8 differences between them of over 0.2 eV (0.68 on average) were 29% off, and 100% had the right sign. So ωB97M-V missed our pass mark (tenfold, with differences under 50% off and 85% right in sign). No transition metal's rate was checked, nor the slowing at low pressure. These rates aren't in the simulation.", "[RhCl(PF3)2]2": {"fastest_at_400_°C": "Rh2Cl2(PF3)4 → Rh2Cl2(PF3)3 + PF3", "log10 of a ceiling on the calculated channels' forward rate per second at 200, 300 and 400 °C": {"ωB97M-V": [-3.0, 1.0, 3.8], "PBE0-D3(BJ)": [-5.1, -0.7, 2.4], "r²SCAN-D4": [-7.0, -2.3, 1.1], "ωB97M(2)": [-5.8, -1.3, 1.9]}, "notes_on_the_results": {"doubts": ["The splitting of Rh2Cl2(PF3)4 isn't counted as decomposition. In ωB97M-V, under 0.1% of the formula units in 10 Pa are single RhCl(PF3)2 at 100 °C, and 0.626% at 400 °C. The total lacks their reactions with each other, and the oligomers' own channels, but for a neutral ligand's loss."]}}, "SiH4": {"fastest_at_400_°C": "SiH4 → SiH2 + H2", "doubts": ["This molecule is one of the check's. At 837 °C and high pressure, ωB97M-V's rate for single molecules is 7.4 times too slow."], "log10 of the calculated channels' forward rate per second at 200, 300 and 400 °C": {"ωB97M-V": [-13.9, -9.4, -6.3], "PBE0-D3(BJ)": [-14.8, -10.2, -6.9], "r²SCAN-D4": [-15.2, -10.5, -7.2], "ωB97M(2)": [-14.9, -10.2, -7.0], "CCSD(T)": [-14.4, -9.8, -6.7]}}, "H2": {"fastest_at_400_°C": "H2 → 2 H", "log10 of a ceiling on the calculated channels' forward rate per second at 200, 300 and 400 °C": {"ωB97M-V": [-39.8, -31.6, -25.8], "PBE0-D3(BJ)": [-38.0, -30.1, -24.5], "r²SCAN-D4": [-39.4, -31.3, -25.6], "ωB97M(2)": [-39.8, -31.6, -25.8], "CCSD(T)": [-40.2, -31.9, -26.1]}}}}, "simulated_growth": {"about": "Simulated every 25 °C. Growth is the metal's atoms a nm² in the last cycle, and counts from 0.15. It's unlimited, as in chemical vapour deposition, if it's over 30 or if a dose of the precursor by itself still deposits over a quarter as much after 200 to 1,900 s of it, on the shared steps, which lack any traps or routes that this cycle's add. That deposit may then still be changing, by tenfold or more. What one reactant deposits otherwise is named at about that share, and etching is a net loss of the metal. Such rates assume an endless supply of gas. Self-limited growth needn't be saturated, since the cycle may clear the residues that stop a reactant by itself. A window is where growth is self-limited, the metal's share of the deposit is within 9 at.% of the film's, the precursor doesn't go on depositing with its residues, and no foreign solid is named. One is named only if it's favoured at the end of every dose (in unlimited growth, of the precursor's), among the elements and the incomplete set of compounds, nearly all binary, that were calculated. The face also has to hold over one atom a nm² of each of its foreign elements, even if only in whole ligands, so a solid may be favoured within a window too. Of several, the one that gains most for each of its atoms is named, though another may be more stable. All four functionals put every checked deposition from a halide, a carbonyl or RuO4 too far uphill, by about half of its enthalpy's mean size, so a lack of growth, or etching, may be false even where they agree.", "doubt": "At 225 to 250 and 350 to 475 °C in rev-vdW-DF2; 400 to 500 °C in r²SCAN+rVV10; 325 to 475 °C in optB88-vdW; 275 to 650 °C in RPBE the deposit's ratio of Si to Rh is over an eighth off 1, so some or all of it is another silicide or the metal, though it counts as RhSi. Any metal from the precursor by itself grows at this compound face's rates, though it would soon cover the face, so such growth may be false. In rev-vdW-DF2 at 250 °C more of the metal goes into Rh3Si4 than into RhSi. It counts as the film because the whole deposit is within 9 at.% of its composition. In rev-vdW-DF2 at 350 to 400 °C a dose converts or removes nearly all of the main solid in the one layer within reach, so with a deeper reach it might go on. Near or below the simulated amounts of Cl*, DFT's layers rebuild the face or react, so their saturation is unsure, and a real face may go on reacting.", "rev-vdW-DF2": {"°C": [100, 150, 200, 250, 300, 350, 400], "Rh in a cycle": [0, 0, 0.071, 0.75, 2.1, 21, 33], "Si in a cycle": [0, 0, 0.094, 1.0, 2.8, 28, 44], "Rh from the precursor alone": [0, 0, 0.011, 0.018, 0.02, 0.06, 0.66], "still_changing_in_the_last_cycle": "250 to 325 °C", "at_200_°C_where_the_cycles_give_no_growth": {"left_on_each_nm2": {"Si*": 15, "Rh(PF3)*": 3.2, "P*": 0.69, "Rh(PF3)2*": 0.11}, "most_limiting_step": "Rh(PF3)* → Rh* + PF3*, in the dose and purge of SiH4. Its barrier on the bare face is 1.48 eV. Made ten times faster both ways, it raises the growth a few cycles later from 0.071 to 0.42, the most of 17 tried that pile up no residue. Over the last 20 of 200 more cycles the mean growth is 0.31 with that haste, and 0.07 without. It makes a bare adatom, which real growth may not need."}}, "r²SCAN+rVV10": {"outcomes": {"50 to 200 °C": "no growth of RhSi", "225 °C": "no growth of RhSi, with solid SiP favoured", "250 to 375 °C": "self-limited growth, with solid SiP favoured", "400 °C": "self-limited growth; a dose converts or removes nearly all of the main solid within reach, so the amounts may depend on that assumed depth", "425 to 500 °C": "unlimited growth; a dose converts or removes nearly all of the main solid within reach, so the amounts may depend on that assumed depth", "525 to 650 °C": "unlimited growth, with solid Rh2P favoured; a dose converts or removes nearly all of the main solid within reach, so the amounts may depend on that assumed depth"}, "°C": [100, 150, 200, 250, 300, 350, 400], "Rh in a cycle": [0, 0, 0.005, 0.2, 1.2, 3.7, 28], "Si in a cycle": [0, 0, 0.0067, 0.26, 1.6, 4.9, 38], "Rh from the precursor alone": [0, 0, 0, 0.029, 0.028, 0.013, 0.033], "at_225_°C_where_the_cycles_give_no_growth": {"left_on_each_nm2": {"Si*": 15, "Rh(PF3)*": 3.0, "Rh(PF3)2*": 0.25, "RhCl(PF3)*": 0.23}, "most_limiting_step": "Rh(PF3)* → Rh* + PF3*, in the dose and purge of H2. Its barrier on the bare face is 1.59 eV. Made ten times faster both ways, it raises the growth a few cycles later from 0.038 to 0.21, the most of 16 tried that pile up no residue. Over the last 20 of 200 more cycles the mean growth is 0.19 with that haste, and 0.038 without. It makes a bare adatom, which real growth may not need."}}, "optB88-vdW": {"outcomes": {"50 °C": "no growth of RhSi", "75 to 200 °C": "no growth of RhSi, with solid SiP favoured", "225 to 300 °C": "self-limited growth, with solid SiP favoured", "325 °C": "self-limited growth; a dose converts or removes nearly all of the main solid within reach, so the amounts may depend on that assumed depth", "350 to 475 °C": "unlimited growth; a dose converts or removes nearly all of the main solid within reach, so the amounts may depend on that assumed depth", "500 to 625 °C": "unlimited growth, with solid Rh2P favoured; a dose converts or removes nearly all of the main solid within reach, so the amounts may depend on that assumed depth", "650 °C": "unlimited growth, with solid Rh2P favoured"}, "°C": [100, 150, 200, 250, 300, 350, 400], "Rh in a cycle": [0, 0, 0.088, 0.76, 2.0, 30, 35], "Si in a cycle": [0, 0, 0.12, 1.0, 2.7, 40, 47], "Rh from the precursor alone": [0, 0, 0.029, 0, 0.029, 0.028, 0.41], "still_changing_in_the_last_cycle": "275 to 300 °C", "at_200_°C_where_the_cycles_give_no_growth": {"left_on_each_nm2": {"Si*": 15, "Rh(PF3)*": 3.2, "P*": 0.97, "Rh(PF3)2*": 0.053}}}, "RPBE": {"outcomes": {"50 to 250 °C": "no growth of RhSi", "400 to 600 °C": "self-limited growth; a dose converts or removes nearly all of the main solid within reach, so the amounts may depend on that assumed depth", "625 to 650 °C": "unlimited growth; a dose converts or removes nearly all of the main solid within reach, so the amounts may depend on that assumed depth"}, "°C": [100, 150, 200, 250, 300, 350, 400], "Rh in a cycle": [0, 0, 0, 0.059, 1.2, 4.7, 15], "Si in a cycle": [0, 0, 0, 0.078, 1.5, 6.1, 20], "Rh from the precursor alone": [0, 0, 0.021, 0, 0, 0, 0.025], "still_changing_in_the_last_cycle": "50 °C", "at_250_°C_where_the_cycles_give_no_growth": {"left_on_each_nm2": {"Si*": 13, "Rh(PF3)*": 3.6}, "most_limiting_step": "Rh(PF3)* → Rh* + PF3*, in the dose and purge of SiH4. Its barrier on the bare face is 1.65 eV. Made ten times faster both ways, it raises the growth a few cycles later from 0.059 to 0.52, the most of 14 tried that pile up no residue. Over the last 20 of 200 more cycles the mean growth is 0.52 with that haste, and 0.059 without. It makes a bare adatom, which real growth may not need."}}, "rev-vdW-DF2, if every adsorbate crowds every other": {"50 to 125 °C": "no growth of RhSi", "150 to 200 °C": "no growth of RhSi, with solid Rh2P favoured", "350 °C": "self-limited growth, with solid RhP3 favoured; a dose converts or removes nearly all of the main solid within reach, so the amounts may depend on that assumed depth", "375 to 425 °C": "self-limited growth; a dose converts or removes nearly all of the main solid within reach, so the amounts may depend on that assumed depth", "450 °C": "unlimited growth; a dose converts or removes nearly all of the main solid within reach, so the amounts may depend on that assumed depth", "475 to 650 °C": "no growth of RhSi"}, "rev-vdW-DF2, if a metal atom can join or leave the film with one halogen, as at a kink": {"50 to 150 °C": "no growth of RhSi", "175 °C": "no growth of RhSi, with solid SiP favoured", "200 °C": "no growth of RhSi", "275 to 325 °C": "self-limited growth, with solid SiP favoured", "350 °C": "self-limited growth; a dose converts or removes nearly all of the main solid within reach, so the amounts may depend on that assumed depth", "375 to 475 °C": "unlimited growth; a dose converts or removes nearly all of the main solid within reach, so the amounts may depend on that assumed depth", "500 to 600 °C": "unlimited growth, with solid Rh2P favoured; a dose converts or removes nearly all of the main solid within reach, so the amounts may depend on that assumed depth", "625 to 650 °C": "unlimited growth, with solid Rh2P favoured"}}, "one_simulated_cycle": {"about": "Cycle 100 of rev-vdW-DF2's simulation at 250 °C, on each nm². Only the largest amounts are given.", "doses": [{"dose": "[RhCl(PF3)2]2", "gases_given_off_less_taken_up": {"PF3(g)": 0.83, "SiCl2(g)": 0.37, "[RhCl(PF3)2]2(g)": -0.3, "RhCl(PF3)2(g)": -0.15, "SiF2(g)": 0.0059}, "left_after_its_purge": {"Si*": 14, "P*": 7.2, "Rh(PF3)*": 1.3, "Rh(PF3)2*": 0.074}, "change_in_solids": {"Rh3Si4(s)": 0.046}}, {"dose": "SiH4", "gases_given_off_less_taken_up": {"H2(g)": 2.8, "SiH4(g)": -1.4, "PF3(g)": 0.41}, "left_after_its_purge": {"Si*": 15, "P*": 7.2, "Rh(PF3)*": 1.1}, "change_in_solids": {"Rh3Si4(s)": 0.12, "RhSi(s)": -0.021}}, {"dose": "H2", "gases_given_off_less_taken_up": {"PF3(g)": 0.24, "SiF2(g)": 0.021}, "left_after_its_purge": {"Si*": 15, "P*": 7.2, "Rh(PF3)*": 0.81}, "change_in_solids": {"Rh3Si4(s)": 0.084}}], "atoms_still_piling_up_in_each_cycle": {"P": 0.014}}, "simulated_window_up_to_400_°C": {"rev-vdW-DF2": "225 to 250 and 350 °C", "r²SCAN+rVV10": "400 °C", "optB88-vdW": "325 °C", "RPBE": "275 to 400 °C", "agreement": "All have one, but no temperature is in all of them.", "rev-vdW-DF2, if every adsorbate crowds every other": "225 to 325 and 375 to 400 °C", "rev-vdW-DF2, if a metal atom can join or leave the film with one halogen, as at a kink": "225 to 250 and 350 °C", "caveat": "Within rev-vdW-DF2's window, a long dose of the precursor by itself favours solid Rh2P. It might go on decomposing on that solid, which the model can't show, so a real window may end far lower.", "solids_within_a_cycle": "At 250 °C rev-vdW-DF2 favours solid SiP after [RhCl(PF3)2]2, by 0.24 eV an atom; and SiP after SiH4, by 0.17 eV an atom. The model keeps such atoms on top, for another dose to remove, so a real film may be less pure, or that solid.", "self-limited growth, without the window's other conditions": {"rev-vdW-DF2": "225 to 350 °C", "r²SCAN+rVV10": "250 to 400 °C", "optB88-vdW": "225 to 325 °C", "RPBE": "275 to 400 °C"}}}